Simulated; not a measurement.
{"formula": "Y4Ni3Zn", "space_group": "Pmm2", "property": "electric field gradients and quadrupole couplings", "method": {"name": "r²SCAN", "program": "our DFT code", "known_error": "In our tests on 74 crystals, 83 quadrupole couplings of various elements lay typically 10% from the measured ones, and within 25% four times in five, though small ones can be far off."}, "notes": ["The gradients are for atoms at rest. Vzz is the tensor's principal value of largest size. A coupling is the size of eQVzz/h, for the isotope's tabulated quadrupole moment Q (Stone, IAEA, INDC(NDS)-0833, 2021). A site's number counts its element's sites in the structure's order."], "caution": "Some of these results are doubtful; see the notes after them.", "structure": {"cell": {"a": 3.762, "b": 4.32, "c": 10.242}, "sites": [["Y", "1a", 0, 0, 0], ["Y", "1b", 0, 0.5, 0.2935], ["Y", "1c", 0.5, 0, 0.5059], ["Y", "1d", 0.5, 0.5, 0.7726], ["Ni", "1a", 0, 0, 0.7091], ["Ni", "1b", 0, 0.5, 0.5716], ["Ni", "1c", 0.5, 0, 0.2108], ["Zn", "1d", 0.5, 0.5, 0.0751]], "relaxed_in": "r²SCAN", "starting_structure": "a calculated one from the Alexandria database"}, "values": {"sites": {"Y1": {"Vzz_1e21_V_per_m2": 1.35, "asymmetry": 0.49}, "Y2": {"Vzz_1e21_V_per_m2": 2.05, "asymmetry": 0.64}, "Y3": {"Vzz_1e21_V_per_m2": -2.13, "asymmetry": 0.67}, "Y4": {"Vzz_1e21_V_per_m2": 2.01, "asymmetry": 0.61}, "Ni1": {"Vzz_1e21_V_per_m2": -3.46, "asymmetry": 0.22, "isotope": "61Ni", "quadrupole_coupling_size_MHz": 13.6, "highest_NQR_line_MHz": 6.83}, "Ni2": {"Vzz_1e21_V_per_m2": -4.02, "asymmetry": 0.05, "isotope": "61Ni", "quadrupole_coupling_size_MHz": 15.8, "highest_NQR_line_MHz": 7.88}, "Ni3": {"Vzz_1e21_V_per_m2": -3.19, "asymmetry": 0.51, "isotope": "61Ni", "quadrupole_coupling_size_MHz": 12.5, "highest_NQR_line_MHz": 6.5}, "Zn": {"Vzz_1e21_V_per_m2": 5.22, "asymmetry": 0.9, "Vzz_axis": "along a", "isotope": "67Zn", "quadrupole_coupling_size_MHz": 15.4, "highest_NQR_line_MHz": 4.14}}}, "ground_state": {"method": "r²SCAN", "program": "our DFT code", "energy_above_hull_meV_per_atom": 16, "magnetic_order": "none"}, "notes_on_the_results": {"notes": ["The gradient at Ni1, Ni2 and Ni3 is less sure than the known error says. In our repeats of gradients over 0.3 × 10²¹ V/m² that passed our other checks, our DFT code's and VASP's sizes differed by over a quarter at 17 of 48 sites of Ni and 12 of 44 of Ir, against 4% of all others.", "At Y1, Y2, Y3, Y4, Ni1, Ni2 and Ni3, a coarser mesh of k-points may change the gradient by up to a quarter, or by 0.04 × 10²¹ V/m² where it is small.", "Where the asymmetry is near 1, Vzz's sign and axis say little."]}, "run_times": {"this_property": ["Our DFT code, r²SCAN single point with electric field gradients, 2 runs (8 atoms): 33 s (1,144 k-points) and 55 s (2,352 k-points) on 16 vCPUs (AMD EPYC)."]}}